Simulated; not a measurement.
{"formula": "Co3S4", "space_group": "Fd-3m", "property": "relaxed structure and ground state", "method": {"name": "vdW-DF3-opt2", "program": "VASP 6.6.1", "in_general": "The crystal is relaxed with density functional theory in VASP, a plane-wave PAW code, using vdW-DF3-opt2, a nonlocal van der Waals functional, with spin. DFT starts from a learned potential's guess (PET-MAD or PET-OMat) where that lies near the starting structure, and from the starting structure too where the guess goes far. A few collinear magnetic orders are tried wherever a moment survives, and the relaxation keeps the starting symmetry unless such an order lowers it. All this is at 0 K, for perfectly ordered crystals, without zero-point energy, spin–orbit coupling or a Hubbard U. VASP gives the energies, forces and stresses, and our own optimiser moves the atoms and the cell, with the stress corrected for the finite cutoff."}, "structure": {"origin_choice": 2, "cell": {"a": 9.241}, "sites": [["Co", "8a", 0.125, 0.125, 0.125], ["Co", "16d", 0.5, 0.5, 0.5], ["S", "32e", 0.257, 0.257, 0.257]], "relaxed_in": "vdW-DF3-opt2", "starting_structure": "a measured one from the Crystallography Open Database", "before_relaxation": {"space_group": "Fd-3m", "origin_choice": 2, "cell": {"a": 9.401}, "sites": [["Co", "8a", 0.125, 0.125, 0.125], ["Co", "16d", 0.5, 0.5, 0.5], ["S", "32e", 0.26, 0.26, 0.26]]}}, "values": {"volume_Å3_per_atom": 14.09, "density_g_per_cm3": 5.14, "formation_energy_eV_per_atom": -0.555, "band_gap_eV": 0.0, "magnetic_order": "none"}, "measured": ["Measured at an unlisted temperature: a = 9.401 Å (Lundqvist and Westgren, Zeitschrift für anorganische und allgemeine Chemie, 1938; COD 1011005). Cells that old were often given in kX units, and so may be 0.2% too short. The relaxed volume is 5.0% smaller. In the measured cell, the relaxed fractional coordinates put every atom within 0.05 Å of its measured place."], "notes_on_the_results": {"notes": ["Relaxed Co₃S₄: space group Fd-3m, 14 atoms in the primitive cell, 14.09 Å³ per atom, 5.14 g/cm³", "Neighbours: Co1 has 4 S at 2.11 Å [CoS₄ tetrahedron]. Co2 has 6 S at 2.25 Å [CoS₆ octahedron, angles 87 to 93°]. S has 4 Co (1 at 2.11 and 3 at 2.25 Å). The shortest Co–Co distance is 3.27 Å.", "Formation energy: −0.555 eV per atom, from ferromagnetic hcp Co (space group P6_3/mmc) and orthorhombic S₈ (space group Fddd).", "Magnetism: no moments. Weak ones appear on a coarse mesh of k-points, but not on the finest.", "Band gap (vdW-DF3-opt2): none, so it is a metal. The density of states at the Fermi level, averaged over about 0.1 eV, is 0.78 per eV per atom."]}, "run_times": {"this_calculation": ["VASP, vdW-DF3-opt2 single point, 39 runs (14 atoms): from 40 s (5×5×5 k-mesh, light settings) to 4.8 min (6×6×6 k-mesh, spin-polarised) on 16 vCPUs, summing to 92 min.", "VASP, vdW-DF3-opt2 single point, 5 runs (28 atoms, 64 k-points, spin-polarised, light settings): 3.6 to 11 min each on 32 vCPUs (AMD EPYC), summing to 38 min.", "The learned potential PET-OMat, finite-difference Hessian to precondition DFT's relaxation, 7 runs (14 atoms): 8 to 11 s each on 4 vCPUs (AMD EPYC), summing to 70 s.", "VASP, vdW-DF3-opt2 relaxation, 7 runs (14 atoms, 5×5×5 k-mesh): from 2.6 min (3 steps) to 12 min (spin-polarised, 6 steps) on 16 vCPUs (AMD EPYC), summing to 53 min.", "VASP, vdW-DF3-opt2 single point with band energies (14 atoms, 6×6×6 k-mesh, bands at 29 k-points): 4.4 min on 16 vCPUs (AMD EPYC).", "Together these used 60 vCPU-hours."]}}